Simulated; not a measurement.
{"formula": "AgBSe2", "space_group": "C2/c", "property": "surface energy and band edges", "of": {"face": "(2 2 -1)", "termination": "Ag, with B at 0.31 Å beneath it as cut"}, "method": {"name": "r²SCAN+rVV10 on a slab", "program": "dft"}, "notes": ["The cut breaks 3.7 Ag–Se (2.63 Å) and 3.7 B–Se (2.07 Å) bonds per nm², besides 7.4 Ag–Se (3.27 Å) and 1.9 Ag–Ag (2.85 Å) contacts, for the two new faces together.", "The slab is bare and stoichiometric. A learned potential (PET-OMat) chose its cut and starting positions, from which r²SCAN+rVV10 relaxed it.", "The remaining notes are on the crystal's structure and ground state.", "r²SCAN+rVV10 puts Cu's and Ag's filled d levels too high, so such a compound's gap is typically 0.6 to 1.1 eV too narrow, and can close."], "caution": "Some of these results are doubtful; see the notes after them.", "values": {"surface_energy_J_per_m2": null, "ionisation_energy_eV": null, "electron_affinity_eV": null}, "structure": {"cell": {"a": 8.264, "b": 8.425, "c": 5.49, "beta": 124.55}, "sites": [["Ag", "4e", 0, 0.0447, 0.25], ["B", "4e", 0, 0.492, 0.25], ["Se", "8f", 0.16, 0.3693, 0.6454]], "relaxed_in": "r²SCAN+rVV10", "starting_structure": "a calculated one from the Alexandria database", "slab": {"atoms": 40, "thickness_A": 14.6, "surface_cell": {"a": 5.9, "b": 9.27, "gamma": 81.2}}}, "ground_state": {"method": "r²SCAN+rVV10", "program": "dft", "energy_above_hull_meV_per_atom": 86, "magnetic_order": "none"}, "notes_on_the_results": {"notes": ["More than 3.5 Å below the face, neighbouring atoms move 2.6 Å against each other as the slab relaxes, so it may no longer be a piece of this crystal. So its figures are unreliable, and none is given as a value.", "The remaining notes are on the crystal's structure and ground state.", "The crystal's relaxation moved far from the starting structure.", "Another structure of this formula, one built by analogy with a form of CuBSe₂, in space group I-42d, lies 41 meV per atom below the crystal."], "on_the_method": {"known_error": "None applies, since it gives no value."}}, "run_times": {"this_property": ["The learned potential PET-OMat, first guess at the structure, which DFT may not use (8 atoms): 10 s on 4 vCPUs (AMD EPYC).", "The learned potential PET-OMat, screening and relaxations of candidate slabs, 3 runs (at most 128 atoms): from 46 s (1 face) to 4.9 min (12 faces) on 16 vCPUs (AMD EPYC), summing to 7.5 min.", "r²SCAN+rVV10 relaxation in a fixed cell, 6 runs (cell with vacuum): from 13 s (24 atoms, 9 k-points, 5 steps) to 77 s (32 atoms, 6 k-points, 19 steps) on 16 vCPUs (AMD EPYC), summing to 4.1 min.", "r²SCAN+rVV10 single point, 5 runs: from 9 s (8 atoms, 72 k-points) to 24 s (24 atoms, 12 k-points, cell with vacuum) on 4 vCPUs (AMD EPYC), summing to 68 s.", "r²SCAN+rVV10 single point, 5 runs (12 k-points, cell with vacuum): from 15 s to 34 s (both of those: 40 atoms) on 16 vCPUs (AMD EPYC), summing to 1.9 min.", "r²SCAN+rVV10 single point with band energies (40 atoms, 12 k-points, bands at 29 k-points, cell with vacuum): 45 s on 16 vCPUs (AMD EPYC).", "r²SCAN+rVV10 single point with band energies, 2 runs (8 atoms, bands at 1 k-point): 7 s (45 k-points) and 9 s (100 k-points) on 4 vCPUs (AMD EPYC).", "HSE06 single point with band energies (8 atoms, 100 k-points, bands at 5 k-points): 24 s on 16 vCPUs (AMD EPYC).", "HSE06 single point (24 atoms, 6 k-points, cell with vacuum): 39 s on 16 vCPUs (AMD EPYC).", "Together these used 4.2 vCPU-hours.", "These runs were for 5 cuts of its faces together."]}}